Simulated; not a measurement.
{"formula": "CsLuS2", "space_group": "P6_3/mmc", "property": "refractive index and optical absorption", "method": {"name": "r²SCAN+rVV10 by independent particles, moved to HSE06's gap, without excitons, local fields, phonons or spin–orbit coupling", "program": "dft", "known_error": "In our tests on 54 crystals with direct gaps over 1.2 eV, it missed the refractive index measured below the gap by 3% on average, while Abbe numbers were about a quarter too high, and absorption near the edge was often only half the measured."}, "notes": ["The onsets share the error of HSE06's gap. In our tests on 150 semiconductors to which it gave 1 to 4 eV, HSE06 missed the measured gap by 0.3 eV on average, and was up to about 1 eV too narrow in ionic ones.", "The remaining notes are on the crystal's structure and ground state.", "The gap in r²SCAN+rVV10 is typically 20 to 30% too narrow, by our tests."], "values": {"refractive_index_at_long_wavelengths": 2.2, "electronic_permittivity": 4.83, "refractive_index_at_589_nm": 2.29, "refractive_index_at_589_nm_by_polarisation": {"across c": 2.31, "along c": 2.26}, "birefringence_at_long_wavelengths": 0.042, "birefringence_at_589_nm": 0.051, "abbe_number": 17, "onset_of_direct_absorption_at_1_per_μm_eV": 3.9, "onset_above_band_gap_eV": 0.85, "onset_of_direct_absorption_at_10_per_μm_eV": 4.03, "direct_absorption_at_589_nm_per_μm": 0, "efficiency_of_an_ideal_solar_cell_0.5_μm_thick_by_direct_absorption_percent": 0.1}, "structure": {"cell": {"a": 3.97, "c": 15.961}, "sites": [["Cs", "2c", "1/3", "2/3", 0.25], ["Lu", "2a", 0, 0, 0], ["S", "4f", "1/3", "2/3", 0.5902]], "relaxed_in": "r²SCAN+rVV10", "starting_structure": "a calculated one from the Materials Project"}, "ground_state": {"method": "r²SCAN+rVV10", "program": "dft", "energy_above_hull_meV_per_atom": 0, "magnetic_order": "none"}, "notes_on_the_results": {"notes": ["Every transition is moved up by 0.69 eV, which makes the least direct gap 3.90 eV, as in HSE06. The band gap in HSE06 is 3.04 eV, and without phonons nothing is absorbed between the two.", "The transition across r²SCAN+rVV10's least direct gap, at M, is allowed: its Kane energy 2|p|²/m is 2.82 eV, as a mean over polarisations (2.5 across c and 3.5 along c). That is summed over the 2 transitions within about 0.03 eV of the lowest.", "Up to 11 eV, the mean ε₂, smoothed, has peaks of 5.7 at 5.0 eV, 4.2 at 6.1 eV, 8.1 at 7.3 eV and 7.7 at 8.4 eV.", "Sunlight (AM1.5G) offers 1.6 mA/cm² above the band gap of 3.04 eV, of which a film 500 nm thick on a mirror, with no reflection at its front, absorbs 0.0 by direct transitions. With only the radiative loss of a perfect absorber with that gap, a film's efficiency would be 0.1%. With so indirect a gap a real film also absorbs with a phonon's help, as silicon does, and could be far more efficient."]}, "run_times": {"this_property": ["HSE06 single point (8 atoms, 72 k-points): 16 s on 16 vCPUs (AMD EPYC).", "r²SCAN+rVV10 single point with independent-particle optics, 2 runs (8 atoms, 98 k-points): 15 s (1 k-point for the optics, 28 empty bands) and 2.4 min (50 empty bands) on 4 vCPUs (AMD EPYC).", "Together these used 15 vCPU-minutes."]}}